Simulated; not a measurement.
{"formula": "YTl3", "space_group": "Pm-3m", "property": "dilute substitutional solute", "of": {"solute": "Al"}, "method": {"name": "r²SCAN supercell, relaxed in a fixed cell and corrected for its strain", "program": "dft", "known_error": "In pure non-magnetic metals, plain r²SCAN missed 22 measured heats of solution by 0.13 eV on average and up to 0.5, 32 changes of volume by 0.6 Å³ and up to 3.8, with transition metals' the worst, and 18 bindings with a vacancy by 0.07 eV and up to 0.2, and all three heats at saturation were 0.3 to 0.7 eV too high; no compound was checked."}, "notes": ["One atom of Al took the place of one of Tl or Y in a supercell of 48 atoms that repeats every 11.6 Å, and the atoms were relaxed in the fixed cell. Each of two unlike sites was calculated.", "The values leave out spin–orbit coupling."], "caution": "The crystal's structure or ground state is in some doubt; see the notes after the results.", "structure": {"cell": {"a": 4.732}, "sites": [["Y", "1a", 0, 0, 0], ["Tl", "3c", 0, 0.5, 0.5]], "relaxed_in": "r²SCAN", "starting_structure": "a measured one from the Crystallography Open Database"}, "values": {"replaces": "Tl", "heat_of_solution_from_its_element_eV": 0.19, "chemical_potential_of_the_replaced_atom_for_that_heat_from_its_element_eV": -0.07, "heat_of_solution_at_saturation_eV": 0.53, "change_of_volume_Å3_per_solute_atom": -8.9, "strongest_binding_with_a_neighbouring_vacancy_that_is_not_rare_at_that_chemical_potential_eV": -0.06, "that_vacancy_is_of": "Tl"}, "ground_state": {"method": "r²SCAN", "program": "dft", "energy_above_hull_meV_per_atom": 0, "magnetic_order": "none"}, "notes_on_the_results": {"notes": ["Its heat of solution on Tl is 0.19 eV, counted from fcc Al (space group Fm-3m). That is for the growth of the host that favours the solute most, with a chemical potential, counted from the element at 0 K, of −0.07 eV for Tl, in equilibrium with solid Y₃Tl₅ from the Materials Project. The heat would be 1.58 eV on Y, in the growth that favours each. So those differences needn't be site preferences. The Al prefers the site of Tl to that of Y by 1.60 eV where the host is grown poorest in Tl, and the site of Tl to that of Y by 1.32 eV where it is poorest in Y. At saturation the heat on Tl is 0.53 eV, with chemical potentials, counted from the elements at 0 K, of −0.27 eV for Al and 0.00 eV for Tl, in equilibrium with elemental Tl and solid YAl₂ from the Materials Project. The higher the heat at saturation, the less dissolves.", "With the Al on Tl, relaxing moves the nearest atoms: 4 Y by 0.05 Å inwards; 8 Tl by 0.06 Å inwards. The Al stays on the site, and as nearest neighbours has 8 Tl at 3.28 Å and 4 Y at 3.29 Å. By the cell's stress and the host's bulk modulus, each atom of Al would shrink the crystal by 8.9 Å³, or 34% of a mean atom's volume. This state has no moments, and no run started with one on the solute.", "On Y the Al would change the volume by +3.4 Å³, and has 12 Tl at 3.29 Å.", "Its binding energy with a vacancy of Tl at 3.35 Å is −0.06 eV, so they repel. There the Al, which is on Tl, hardly moves towards the empty site or away. With other neighbours it is −0.05 eV for Y at 3.35 Å. Each is counted from the solute and the vacancy in cells of their own, with every cell corrected for its strain. A lone vacancy takes 0.52 eV on Tl and 1.08 eV on Y, in the growth for which the heat of solution is given. A kind that takes over 0.3 eV more than the cheapest is rare, and its binding doesn't count.", "No site between the atoms was calculated. Each cell was relaxed again after the Al, or a lone vacancy's neighbour, had been pushed 0.3 Å off its place, so that no symmetry could hold it. That gained no more than 0.02 eV. A lower form may still have been missed. Zero-point motion and the entropy of vibrations are left out.", "The remaining notes are on the crystal's structure and ground state.", "Learned potentials relaxed some other structures of this formula and put them higher, and DFT didn't calculate them, so one may still be lower.", "Spin–orbit coupling takes the ground state's density of states at the Fermi level from 0.49 to 0.60 per eV per atom."]}, "run_times": {"this_property": ["Choice of a supercell: 2 s on 16 vCPUs (AMD EPYC).", "r²SCAN single point, 3 runs (4 atoms, 1,500 k-points): 27 to 29 s each on 4 vCPUs (Intel Xeon), summing to 84 s.", "r²SCAN single point, 6 runs (5×5×5 k-mesh): from 1.9 min (48 atoms) to 4.9 min (47 atoms) on 16 vCPUs, summing to 19 min.", "r²SCAN relaxation in a fixed cell, 18 runs (18 k-points): from 16 s (48 atoms, 3 steps) to 2.7 min (48 atoms, 6 steps) on 16 vCPUs, summing to 24 min.", "Together these used 11 vCPU-hours.", "Its runs, timed or not, include those on the perfect crystal, but not any shared ones behind its elements' energies and its competing phases."]}}